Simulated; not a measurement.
{"formula": "Pb2SBr2", "space_group": "Cmcm", "property": "refractive index and optical absorption", "method": {"name": "r²SCAN with spin–orbit coupling, by independent particles, with the shift that would give HSE06's gap without the coupling, and without excitons, local fields or phonons", "program": "dft", "known_error": "In our tests it missed 15 measured gaps of compounds of Tl, Pb or Bi by 0.4 eV on average, mostly too low, and eight refractive indices were 4% too high."}, "notes": ["Each transition is smeared by 0.1 eV, which limits how well an onset is placed.", "In our tests on five halides of Tl or Pb, HSE06's gap with the coupling was 0.4 to 1.0 eV narrower than the measured one.", "The remaining notes are on the crystal's structure and ground state.", "Without spin–orbit coupling, the gap in r²SCAN+rVV10 of a compound of Pb, Bi or Po can be far wider than the real one, as it is in PbTe and Bi₂Te₃.", "With spin–orbit coupling a gap in r²SCAN+rVV10 is usually too narrow, so it needn't be nearer the real one than the gap without."], "caution": "Some of these results are doubtful; see the notes after them.", "structure": {"cell": {"a": 4.23, "b": 14.122, "c": 10.349}, "sites": [["Pb", "4a", 0, 0, 0], ["Pb", "4c", 0, 0.2895, 0.25], ["S", "4c", 0, 0.9122, 0.25], ["Br", "8f", 0, 0.3508, 0.5603]], "relaxed_in": "r²SCAN+rVV10", "starting_structure": "a calculated one, made by putting other elements into a structure from the Materials Project or the Crystallography Open Database and relaxing it with the learned potential PET-OMat"}, "values": {"refractive_index_at_long_wavelengths": 2.6, "electronic_permittivity": 6.77, "refractive_index_at_589_nm": 2.93, "refractive_index_at_589_nm_by_polarisation": {"along a": 2.95, "along b": 2.89, "along c": 2.96}, "birefringence_at_long_wavelengths": 0.06, "birefringence_at_589_nm": 0.067, "abbe_number": null, "onset_of_direct_absorption_at_1_per_μm_eV": 2.34, "onset_above_band_gap_eV": 0.56, "onset_of_direct_absorption_at_10_per_μm_eV": 2.67, "direct_absorption_at_589_nm_per_μm": 0.38, "efficiency_of_an_ideal_solar_cell_0.5_μm_thick_by_direct_absorption_percent": 14.4}, "ground_state": {"method": "r²SCAN+rVV10", "program": "dft", "energy_above_hull_meV_per_atom": 29, "magnetic_order": "none"}, "notes_on_the_results": {"notes": ["Every transition is moved up by 0.38 eV, which without the coupling would make the least direct gap 2.61 eV, as in HSE06. The coupling narrows r²SCAN's least direct gap by 0.72 eV, to 1.52 eV, which the shift makes 1.90 eV. It narrows r²SCAN's band gap by 0.62 eV, and the same change turns the 2.39 eV in HSE06 into 1.78 eV.", "Direct absorption that is under 1 per μm, but can still matter in a thick piece, begins at the least direct gap of 1.90 eV. The absorption at 589 nm is rough: near that height above the edge, a sum on this k-mesh without the coupling is up to 190% off the converged absorption. The absorption that is given below without the coupling is the converged one.", "Some polarisation reaches 1 per μm at 2.08 eV, and at 2.44 eV all of them do, a spread of 0.36 eV. By axis, it is first reached at 2.44 eV along a, 2.41 eV along b and 2.08 eV along c.", "Up to 9 eV, the mean ε₂, smoothed by 0.1 eV, has a peak of 9.6 at 4.6 eV.", "Light of 589 nm lies above the direct gap, so the index there is the real part of a complex one, which we haven't tested and which can change fast with the wavelength. The mean index rises by 0.4455 from 656 to 486 nm, for an Abbe number of 4.3, which doesn't count, since the crystal absorbs at or near those wavelengths.", "Sunlight (AM1.5G) offers 20.3 mA/cm² above the band gap of 1.78 eV, of which a film 500 nm thick on a mirror, with no reflection at its front, absorbs 10.7 by direct transitions. With only the radiative loss of a perfect absorber with that gap, a film's efficiency would be 14.4%.", "Without the coupling, by the same functional and shift, absorption would reach 1 per μm at 2.82 eV, which is 0.43 eV above its band gap of 2.39 eV; the spread between polarisations would be 0.20 eV; the index at 589 nm would be 2.71; a film's efficiency would be 6.2%."]}, "run_times": {"this_property": ["r²SCAN single point, 2 runs (10 atoms): 4 s (48 k-points) and 7 s (144 k-points) on 4 vCPUs (AMD EPYC).", "r²SCAN single point with band energies, 4 runs (10 atoms, 48 k-points): from 5 s (bands at 7 k-points) to 25 s (bands at 54 k-points) on 4 vCPUs, summing to 42 s.", "HSE06 single point with band energies (10 atoms, 48 k-points, bands at 4 k-points): 26 s on 16 vCPUs (Intel Xeon).", "r²SCAN+SOC single point with band energies (10 atoms, 48 k-points, with a search for the band edges over many further k-points): 6 s on 16 vCPUs (AMD EPYC).", "r²SCAN+SOC single point with independent-particle optics (10 atoms, 96 k-points, 2,592-point k-mesh for the optics, 206 bands): 6.9 min on 16 vCPUs (AMD EPYC).", "r²SCAN single point with independent-particle optics (10 atoms, 96 k-points, 2,592-point k-mesh for the optics, 103 bands): 40 s on 16 vCPUs (AMD EPYC).", "r²SCAN single point with independent-particle optics (10 atoms, 81 k-points, 103 bands, k·p interpolation between the k-points): 32 s on 4 vCPUs (AMD EPYC).", "Together these used 2.3 vCPU-hours."]}}